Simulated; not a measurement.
{"material": "amorphous Al₀.₈Y₀.₂O₁.₅ on GaAs", "family": "amorphous insulators on silicon, germanium and other cubic channels", "design": {"channel": "GaAs", "host": "Al", "guest": "Y", "share": 0.2, "nitrogen": 0}, "what": "one cell of amorphous Al₀.₈Y₀.₂O₁.₅", "formula": "Al37Y9O69", "method": "Quenched from the melt with the learned potential PET-MAD, which also gave the vibrations, and relaxed with its cell in r²SCAN (our DFT code). The gap with vibrations is from one snapshot, so its difference from the gap at rest is noisy. A gap is at Γ. It passes over one filled level for every 20 anions, and up to as many empty ones that are spread over fewer than ten atoms. Our DFT code is version 0.2.0, and VASP is version 6.6.1, in our patched build r10. PET-MAD gives forces in two ways, as the gradient of its energy and by a quicker direct prediction, which needn't agree with it. This cell was quenched with the gradient, and the glasses in the method's own check against measurements with the direct forces. The optical permittivity is from r²SCAN in VASP.", "check_against_measurements": {"summary": "This method failed its check, against internal photoemission from one group on 12 channels and photoemission from seven groups on silicon. Between channels, a change in the insulator's conduction edge over the channel's valence edge was 0.68 eV off (root mean square), where 0.5 was allowed and predicting no change gives 0.70. A change of insulator was 0.69 eV off for electrons, against 0.64, and 0.87 for holes, against 0.92. Without silica, both were about twice as far off as predicting no change. Against internal photoemission, the conduction edges of insulators other than silica lay 0.5 eV too low on silicon, on average, and 0.5 eV too high on germanium. Barriers for holes were 0.7 eV too high on average, and Al₂O₃'s and HfO₂'s on silicon 0.9 to 2.3 eV too high. Nine of the alloy channels weren't compared, SiGe among them. The channel's gap, which the barrier for electrons subtracts, is unchecked, as are the density, the permittivity and the bonds.", "properties": {}}, "caveats": ["By our own rule, a cell is partly crystallised if its cations' strongest Bragg peak is over half a perfect crystal's. Glassy ones have 0.15 to 0.4 of it, and some lie between.", "The hybrid's gaps of these glasses can miss those of real films by about 2 eV either way. Silica's is 9.9 eV against a measured 8.9 (Afanas'ev and Stesmans, 2000)."], "quench_ps": 13.8, "partly_crystallised": false, "density_g_cm3": 3.406, "optical_permittivity_zz": 2.868, "gap_ev": {"r2scan": 4.494, "hse06": 5.55, "dielectric_dependent_pbe0": 7.253, "dielectric_dependent_pbe0_with_vibrations": 7.099}, "cations": {"Al": {"anions_around": 4.27, "median_bond_angstrom": 1.784}, "Y": {"anions_around": 7.0, "median_bond_angstrom": 2.333}}, "largest_force_left_ev_angstrom": 0.028, "structure_from_learned_potential": {"lattice_angstrom": [[11.245, 0.0, 0.0], [0.0, 11.245, 0.0], [0.0, 0.0, 11.245]], "sites_fractional": [["Al", 0.6695, 0.7226, 0.0731], ["O", 0.354, 0.5799, 0.209], ["O", 0.8854, 0.8086, 0.2208], ["O", 0.6338, 0.2427, 0.3075], ["O", 0.2216, 0.394, 0.1328], ["O", 0.5199, 0.6791, 0.3672], ["Al", 0.8774, 0.1437, 0.2721], ["Al", 0.6035, 0.3266, 0.1788], ["O", 0.1132, 0.1415, 0.0557], ["Al", 0.2102, 0.4328, 0.9815], ["O", 0.0895, 0.6331, 0.6203], ["O", 0.7, 0.4957, 0.4245], ["Al", 0.4407, 0.1424, 0.6062], ["Y", 0.7717, 0.1309, 0.5981], ["Y", 0.933, 0.6014, 0.8781], ["O", 0.3767, 0.2843, 0.6337], ["O", 0.5231, 0.6604, 0.0639], ["Y", 0.0888, 0.0337, 0.6439], ["O", 0.9237, 0.5585, 0.2331], ["O", 0.1433, 0.188, 0.7555], ["Al", 0.9846, 0.6988, 0.267], ["Al", 0.1249, 0.0415, 0.1842], ["O", 0.4593, 0.3203, 0.1045], ["O", 0.4358, 0.5296, 0.5379], ["Al", 0.9576, 0.146, 0.0252], ["Al", 0.5135, 0.6023, 0.2212], ["O", 0.333, 0.3288, 0.3429], ["O", 0.2886, 0.7297, 0.0104], ["O", 0.6999, 0.8728, 0.0619], ["O", 0.485, 0.1688, 0.4619], ["O", 0.7533, 0.9906, 0.7627], ["O", 0.7162, 0.3643, 0.8704], ["O", 0.6256, 0.7669, 0.6869], ["O", 0.7021, 0.0235, 0.4484], ["Al", 0.5925, 0.1031, 0.3697], ["Al", 0.2667, 0.6963, 0.2667], ["O", 0.0753, 0.2959, 0.3326], ["O", 0.6829, 0.6472, 0.2193], ["O", 0.3962, 0.9286, 0.4429], ["Al", 0.7948, 0.4439, 0.5337], ["Al", 0.1269, 0.7329, 0.5115], ["O", 0.3474, 0.4827, 0.9309], ["Al", 0.2164, 0.2275, 0.3595], ["O", 0.5205, 0.4502, 0.2645], ["O", 0.4325, 0.6579, 0.8161], ["O", 0.9994, 0.0404, 0.2751], ["Al", 0.3032, 0.871, 0.0783], ["Al", 0.602, 0.0076, 0.7805], ["O", 0.9088, 0.2285, 0.9056], ["O", 0.9013, 0.4473, 0.0246], ["Al", 0.0731, 0.9236, 0.9408], ["Al", 0.4089, 0.6714, 0.482], ["Al", 0.007, 0.2895, 0.7932], ["Al", 0.7498, 0.697, 0.6394], ["O", 0.9023, 0.2359, 0.1438], ["Al", 0.7904, 0.3276, 0.0037], ["O", 0.7093, 0.3273, 0.5993], ["O", 0.1082, 0.5508, 0.9835], ["Al", 0.4028, 0.6278, 0.963], ["Al", 0.8762, 0.9014, 0.7334], ["Al", 0.677, 0.6425, 0.3819], ["O", 0.7568, 0.5388, 0.6622], ["Al", 0.8394, 0.9201, 0.1254], ["O", 0.0377, 0.768, 0.9491], ["O", 0.2184, 0.9984, 0.8915], ["O", 0.1262, 0.6857, 0.1954], ["O", 0.9367, 0.9898, 0.0235], ["O", 0.5082, 0.0309, 0.258], ["O", 0.7089, 0.4245, 0.1207], ["O", 0.8643, 0.746, 0.7354], ["O", 0.1695, 0.8733, 0.5657], ["O", 0.7861, 0.6467, 0.0079], ["O", 0.4144, 0.964, 0.0367], ["O", 0.467, 0.9182, 0.793], ["O", 0.5522, 0.0866, 0.9053], ["O", 0.1322, 0.3193, 0.9146], ["Al", 0.6777, 0.4143, 0.732], ["O", 0.9764, 0.4444, 0.7632], ["Y", 0.5201, 0.2874, 0.9203], ["Al", 0.3882, 0.025, 0.8927], ["Y", 0.3655, 0.4893, 0.7112], ["O", 0.0061, 0.9557, 0.8002], ["O", 0.2469, 0.0846, 0.2804], ["Y", 0.5168, 0.3653, 0.4454], ["Y", 0.5999, 0.0423, 0.0906], ["O", 0.3883, 0.767, 0.6077], ["O", 0.7606, 0.7313, 0.4793], ["O", 0.9091, 0.961, 0.585], ["O", 0.7754, 0.0335, 0.2159], ["O", 0.5773, 0.1135, 0.6712], ["O", 0.351, 0.1825, 0.8963], ["O", 0.5274, 0.4132, 0.7613], ["O", 0.156, 0.198, 0.5099], ["Al", 0.4834, 0.7746, 0.7323], ["Al", 0.3217, 0.9079, 0.5704], ["O", 0.1842, 0.4108, 0.646], ["O", 0.0135, 0.7544, 0.4076], ["Y", 0.8531, 0.8996, 0.4076], ["O", 0.9523, 0.4255, 0.5159], ["Al", 0.2246, 0.2621, 0.6391], ["O", 0.8739, 0.1962, 0.4196], ["Al", 0.1375, 0.6912, 0.0366], ["Al", 0.9984, 0.2702, 0.481], ["Al", 0.8078, 0.5409, 0.1251], ["Al", 0.3703, 0.9769, 0.3045], ["O", 0.3287, 0.8388, 0.2302], ["O", 0.6684, 0.2244, 0.0562], ["O", 0.3184, 0.0484, 0.6411], ["O", 0.9569, 0.2199, 0.6415], ["Al", 0.0497, 0.4875, 0.6304], ["Y", 0.0312, 0.398, 0.1709], ["O", 0.1528, 0.9136, 0.0944], ["Al", 0.1974, 0.1682, 0.9108], ["Al", 0.3637, 0.4043, 0.2059], ["O", 0.2592, 0.686, 0.4223]]}, "structure_after_r2scan": {"lattice_angstrom": [[11.183, 0.059, 0.159], [0.059, 11.208, -0.094], [0.159, -0.094, 11.292]], "sites_fractional": [["Al", 0.6709, 0.7216, 0.0741], ["O", 0.3567, 0.5775, 0.2092], ["O", 0.8861, 0.8072, 0.2209], ["O", 0.6415, 0.2393, 0.2995], ["O", 0.2225, 0.3971, 0.1343], ["O", 0.5197, 0.6765, 0.3678], ["Al", 0.8663, 0.1444, 0.2783], ["Al", 0.607, 0.3248, 0.1743], ["O", 0.1081, 0.1451, 0.0626], ["Al", 0.213, 0.4336, 0.9837], ["O", 0.0876, 0.6334, 0.6204], ["O", 0.7016, 0.494, 0.4206], ["Al", 0.4423, 0.1407, 0.6037], ["Y", 0.7713, 0.1313, 0.5995], ["Y", 0.9387, 0.6059, 0.8779], ["O", 0.3776, 0.2834, 0.6343], ["O", 0.526, 0.6572, 0.0631], ["Y", 0.0879, 0.0358, 0.6461], ["O", 0.9232, 0.5557, 0.2325], ["O", 0.1422, 0.1913, 0.7586], ["Al", 0.9845, 0.6955, 0.2663], ["Al", 0.1197, 0.0426, 0.1877], ["O", 0.4616, 0.315, 0.1052], ["O", 0.435, 0.5279, 0.5383], ["Al", 0.9517, 0.1465, 0.0317], ["Al", 0.5162, 0.5992, 0.2208], ["O", 0.3345, 0.3269, 0.3422], ["O", 0.2926, 0.7302, 0.0104], ["O", 0.6997, 0.8718, 0.063], ["O", 0.4931, 0.1694, 0.4614], ["O", 0.7534, 0.9934, 0.7654], ["O", 0.7187, 0.368, 0.8641], ["O", 0.6261, 0.7782, 0.6904], ["O", 0.7078, 0.0252, 0.4456], ["Al", 0.5987, 0.1006, 0.364], ["Al", 0.2667, 0.6952, 0.2659], ["O", 0.0763, 0.2938, 0.3339], ["O", 0.6839, 0.6464, 0.2184], ["O", 0.3956, 0.9286, 0.4403], ["Al", 0.7943, 0.4442, 0.5296], ["Al", 0.1246, 0.7321, 0.5113], ["O", 0.3536, 0.4797, 0.9332], ["Al", 0.2175, 0.227, 0.3601], ["O", 0.5223, 0.4473, 0.2638], ["O", 0.434, 0.6567, 0.8141], ["O", 0.9909, 0.0379, 0.279], ["Al", 0.3032, 0.8714, 0.0807], ["Al", 0.5996, 0.0023, 0.7782], ["O", 0.9085, 0.2275, 0.9105], ["O", 0.9053, 0.4451, 0.0233], ["Al", 0.0726, 0.9258, 0.9412], ["Al", 0.4063, 0.6681, 0.4817], ["Al", 0.0054, 0.2909, 0.7961], ["Al", 0.7494, 0.7006, 0.6393], ["O", 0.8984, 0.2355, 0.1532], ["Al", 0.7903, 0.3316, 0.995], ["O", 0.7089, 0.3287, 0.5965], ["O", 0.1142, 0.5549, 0.9759], ["Al", 0.4078, 0.6262, 0.9617], ["Al", 0.877, 0.9025, 0.7348], ["Al", 0.6778, 0.6417, 0.3813], ["O", 0.752, 0.542, 0.6571], ["Al", 0.8376, 0.9183, 0.1278], ["O", 0.0408, 0.7704, 0.9489], ["O", 0.215, 0.0033, 0.8937], ["O", 0.128, 0.6847, 0.1934], ["O", 0.9352, 0.9901, 0.0261], ["O", 0.5094, 0.0297, 0.2571], ["O", 0.7061, 0.4279, 0.1133], ["O", 0.8633, 0.7468, 0.7352], ["O", 0.1682, 0.8728, 0.5649], ["O", 0.7916, 0.6467, 0.0089], ["O", 0.411, 0.968, 0.0392], ["O", 0.4594, 0.9192, 0.794], ["O", 0.5498, 0.0857, 0.9038], ["O", 0.1287, 0.322, 0.9217], ["Al", 0.6771, 0.4176, 0.7291], ["O", 0.9752, 0.4452, 0.7645], ["Y", 0.5201, 0.2882, 0.9177], ["Al", 0.3859, 0.0285, 0.897], ["Y", 0.3649, 0.4863, 0.7117], ["O", 0.0062, 0.9552, 0.8014], ["O", 0.2442, 0.0824, 0.2809], ["Y", 0.5191, 0.3645, 0.4427], ["Y", 0.5992, 0.0452, 0.0869], ["O", 0.3884, 0.7678, 0.6064], ["O", 0.7592, 0.7307, 0.4796], ["O", 0.9107, 0.9609, 0.5866], ["O", 0.7691, 0.0351, 0.2139], ["O", 0.5758, 0.1078, 0.6702], ["O", 0.3482, 0.186, 0.9], ["O", 0.5266, 0.4114, 0.7608], ["O", 0.1565, 0.1994, 0.5104], ["Al", 0.4797, 0.7755, 0.7312], ["Al", 0.3205, 0.9079, 0.5683], ["O", 0.184, 0.4104, 0.6473], ["O", 0.0135, 0.7509, 0.407], ["Y", 0.8585, 0.8983, 0.4096], ["O", 0.9535, 0.4256, 0.5184], ["Al", 0.225, 0.2605, 0.6398], ["O", 0.8716, 0.2011, 0.4247], ["Al", 0.14, 0.6939, 0.0352], ["Al", 0.9989, 0.2693, 0.4833], ["Al", 0.8103, 0.5395, 0.1237], ["Al", 0.3706, 0.9759, 0.3035], ["O", 0.3285, 0.8373, 0.23], ["O", 0.6731, 0.2247, 0.0482], ["O", 0.3154, 0.0508, 0.637], ["O", 0.9566, 0.2195, 0.6444], ["Al", 0.0491, 0.4874, 0.6311], ["Y", 0.0301, 0.3888, 0.171], ["O", 0.1517, 0.9148, 0.0958], ["Al", 0.1937, 0.1712, 0.9144], ["Al", 0.3647, 0.4028, 0.2064], ["O", 0.2585, 0.6836, 0.4212]]}, "run_times": ["r²SCAN and HSE06 on the channel's crystal in our DFT code (8 atoms): 46 s on 16 vCPUs (Intel Xeon).", "melt and quench of the insulator on the channel with PET-MAD, 10 runs (250 atoms): 612 to 1,715 s each on 16 vCPUs (AMD EPYC, Intel Xeon).", "r²SCAN relaxation of the stack in our DFT code, 10 runs (250 atoms): 239 to 473 s each on 16 vCPUs (AMD EPYC, Intel Xeon).", "melt, quench and vibrations of the glass with PET-MAD, on its energy's gradient, 6 runs (115 atoms): 5,129 to 5,191 s each on 4 vCPUs (AMD EPYC).", "r²SCAN relaxation of the glass in our DFT code, 6 runs (115 atoms): 86 to 581 s each on 16 vCPUs (AMD EPYC, Intel Xeon).", "levels of the glass in our DFT code, once with HSE06 and twice with dielectric-dependent PBE0, 6 runs (115 atoms): 126 to 533 s each on 16 vCPUs (AMD EPYC, Intel Xeon)."]}